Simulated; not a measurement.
{"series": "AlCpI* (Cp is cyclopentadienyl, C5H5), on the clean faces of conductors", "what_changes": "the face", "about": "These values are gathered from the members' own records, and the series may have further members that aren't given here. A pair of members is compared in the methods that have both. The methods disagree on it if two put it in opposite orders, each by more than any stated margin, and it's otherwise too close to tell if one is within that margin. Signs are counted likewise. A percentage is null where the mean size is within the margin. Agreement between methods doesn't show that they're right.", "quantities": [{"quantity": "the energy of Al(solid) + 5 CH4(g) + HI(g) → AlCpI* + 8 H2(g), in eV", "methods_and_checks": ["Plane-wave PAW DFT. rev-vdW-DF2 made the structures and vibrations, from starts that learned potentials proposed, and r²SCAN+rVV10, optB88-vdW and RPBE are single points on those structures. optB88-vdW is close kin to rev-vdW-DF2, so their agreement shows little, and RPBE has no dispersion, so it binds large fragments too weakly. A star marks what is adsorbed. Each fragment is alone in its cell on a clean face, where a film that grows is crowded and rough. Energies are electronic, with no zero-point energy unless they say so. Against 9 binding energies of H, O and small molecules on Ru, Rh and Ir, derived from measurements, the mean absolute error was 0.33 eV (29% of the mean size) in rev-vdW-DF2, 0.49 (43%) in r²SCAN+rVV10, 0.33 (29%) in optB88-vdW and 0.29 (25%) in RPBE. In rev-vdW-DF2, all of them were too strong. RPBE's error is mostly that of NH₃ and two alkanes, which it binds too weakly or not at all. In rev-vdW-DF2, 7 differences between them of over 0.2 eV (0.61 on average) were 25% off, and 100% had the right sign. So rev-vdW-DF2 missed our pass mark (0.2 eV and 25%, with differences under 50% off and 85% right in sign). Trends between faces are barely tested. No measured case had a halogen, a precursor or a large ligand, or was on Mo or a compound. In all 26 whole reactions that were checked against tabulated enthalpies (of metal halides, carbonyls and RuO₄), all four methods put the way from the gaseous precursor to the film too far uphill, by a mean 1.6 to 1.9 eV a molecule (47% to 57% of the mean size). Their spread doesn't show this error, and how it's shared among the steps is unknown."], "members": [{"member": "Al₃Sc(111)", "rev-vdW-DF2": 3.24, "r²SCAN+rVV10": 3.92, "optB88-vdW": 3.09, "RPBE": 4.92}, {"member": "Al₃Ta(110)", "rev-vdW-DF2": 3.33, "r²SCAN+rVV10": 3.99, "optB88-vdW": 3.21, "RPBE": 5.02}, {"member": "Al₃Ti(110)", "rev-vdW-DF2": 3.09, "r²SCAN+rVV10": 3.76, "optB88-vdW": 2.96, "RPBE": 4.77}, {"member": "CoAl(110)", "note": "It has a ring that lies on the slab, and holds its Al by only one carbon, so it's well on the way to splitting.", "rev-vdW-DF2": 1.85, "r²SCAN+rVV10": 2.11, "optB88-vdW": 1.9, "RPBE": 4.06}, {"member": "IrAl(110)", "note": "It has a ring that lies on the slab, and holds its Al by only one carbon, so it's well on the way to splitting.", "rev-vdW-DF2": 1.6, "r²SCAN+rVV10": 1.81, "optB88-vdW": 1.67, "RPBE": 3.74}, {"member": "NiAl(100)", "note": "It has a ring that lies on the slab, and holds its Al by only one carbon, so it's well on the way to splitting. In DFT 2 of its 7 starts didn't stay whole, and the lowest of those became Al(Cp)* + I*, so this minimum may be a high and short-lived one, whose energy is no guide to how strongly the face binds it.", "rev-vdW-DF2": 2.18, "r²SCAN+rVV10": 2.83, "optB88-vdW": 1.95, "RPBE": 4.35}, {"member": "NiAl(110)", "note": "In DFT 4 of its 6 starts didn't stay whole, and the lowest of those became Al(Cp)* + I*, so this minimum may be a high and short-lived one, whose energy is no guide to how strongly the face binds it.", "rev-vdW-DF2": 3.27, "r²SCAN+rVV10": 3.8, "optB88-vdW": 3.1, "RPBE": 5.01}, {"member": "Ni₂Al₃(10-11)", "rev-vdW-DF2": 3.02, "r²SCAN+rVV10": 3.69, "optB88-vdW": 2.8, "RPBE": 4.79}, {"member": "RhAl(110)", "note": "It has a ring that lies on the slab, and holds its Al by only one carbon, so it's well on the way to splitting. In DFT 2 of its 6 starts didn't stay whole, and the lowest of those became Al(Cp)* + I*, so this minimum may be a high and short-lived one, whose energy is no guide to how strongly the face binds it.", "rev-vdW-DF2": 2.2, "r²SCAN+rVV10": 2.57, "optB88-vdW": 2.22, "RPBE": 4.36}, {"member": "γ-TiAl(110)", "rev-vdW-DF2": 3.13, "r²SCAN+rVV10": 3.75, "optB88-vdW": 2.98, "RPBE": 4.76}, {"member": "η₂-CuAl(001)", "rev-vdW-DF2": 3.49, "r²SCAN+rVV10": 4.13, "optB88-vdW": 3.26, "RPBE": 4.99}, {"member": "θ-CuAl₂(001)", "rev-vdW-DF2": 3.6, "r²SCAN+rVV10": 4.34, "optB88-vdW": 3.39, "RPBE": 5.01}, {"member": "θ-CuAl₂(101)", "note": "In DFT 1 of its 6 starts didn't stay whole, and the lowest of those became Al(Cp)* + I*, so this minimum may be a high and short-lived one, whose energy is no guide to how strongly the face binds it.", "rev-vdW-DF2": 3.68, "r²SCAN+rVV10": 4.2, "optB88-vdW": 3.49, "RPBE": 5.39}], "agreement": {"margin": 0.05, "all methods but RPBE": {"on_each_member's_sign": {"agree": 13, "disagree": 0}, "on_each_pair's_order": {"agree": 70, "disagree": 2, "too_close_to_tell": 6}}, "all methods": {"on_each_member's_sign": {"agree": 13, "disagree": 0}, "on_each_pair's_order": {"agree": 63, "disagree": 3, "too_close_to_tell": 12}}, "r²SCAN+rVV10 against rev-vdW-DF2": {"on_each_member's_sign": {"agree": 13, "disagree": 0}, "on_each_pair's_order": {"agree": 72, "disagree": 1, "too_close_to_tell": 5}, "mean_difference": 0.555, "mean_absolute_difference_as_percent_of_the_mean_size": 19.2, "mean_absolute_difference_in_changes_between_members_as_percent_of_their_mean_size": 23.7}, "optB88-vdW against rev-vdW-DF2": {"on_each_member's_sign": {"agree": 13, "disagree": 0}, "on_each_pair's_order": {"agree": 73, "disagree": 0, "too_close_to_tell": 5}, "mean_difference": -0.128, "mean_absolute_difference_as_percent_of_the_mean_size": 5.1, "mean_absolute_difference_in_changes_between_members_as_percent_of_their_mean_size": 15.0}, "RPBE against rev-vdW-DF2": {"on_each_member's_sign": {"agree": 13, "disagree": 0}, "on_each_pair's_order": {"agree": 67, "disagree": 0, "too_close_to_tell": 11}, "mean_difference": 1.81, "mean_absolute_difference_as_percent_of_the_mean_size": 62.3, "mean_absolute_difference_in_changes_between_members_as_percent_of_their_mean_size": 38.9}}}]}